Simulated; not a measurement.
{"fragment": "Ta(NH3)F3", "formula": "TaH3NF3", "face": "ε-TaN(10-11)", "about": "Part of a network of reactions for the thermal atomic layer deposition of TaN on itself. The slab was cut from the crystal at rev-vdW-DF2's lattice (a = 5.210, c = 2.913 Å), and is 9.2 Å thick, with its lowest 58% of atoms held and N outermost. In rev-vdW-DF2 it had the lowest surface energy of 12 endings with the film's own formula, of 4 low-index faces that aren't polar, each in its smallest cell. In rev-vdW-DF2's tests of this slab with Cl, CO and an adatom, a finer k-mesh than the energies' moved an energy of adsorption by up to 0.02 eV (0.7%), a wider cell (where the site was the same) by 0.006 eV (0.3%), and more held layers by 0.03 eV (1.1%), where the percentages are of those energies' mean size. Vibrations are taken on a rigid slab, so by the reduced mass the stretch of a bond to one of its N, other than H's, can be a quarter or more too low. The film is taken to be this form of the crystal, though it may grow in another, or be amorphous.", "method": "Plane-wave PAW DFT. rev-vdW-DF2 made the structures and vibrations, from starts that learned potentials proposed, and r²SCAN+rVV10, optB88-vdW and RPBE are single points on those structures. optB88-vdW is close kin to rev-vdW-DF2, so their agreement shows little, and RPBE has no dispersion, so it binds large fragments too weakly. A star marks what is adsorbed. Each fragment is alone in its cell on a clean face, where a film that grows is crowded and rough. Energies are electronic, with no zero-point energy unless they say so. The slab is Ta48N48, with its lowest 56 atoms held, in a cell of 1.12 nm² by 25 Å, with a dipole correction. Its k-mesh is 2×2 shifted for structures and 3×3 shifted for energies, which are extrapolated from a Gaussian smearing of 0.2 eV. Each energy had a search for lower electronic states. rev-vdW-DF2's also tested for a magnet, and the other methods have spin only where it found one. Free molecules and solids were relaxed in rev-vdW-DF2 too, in cells and meshes of their own, and each method has one cutoff for them and the slab. Atoms count as bonded within 1.22 times the sum of their covalent radii plus 0.1 Å, and hollows of different stacking aren't told apart. Wavenumbers are with the slab held still, so by the reduced mass the stretch of a bond to one of its atoms is too low, by up to about half where that atom is much the lighter.", "search": "The learned potential PET-MAD relaxed 112 starts, which were made by docking it at random sites. It then tried 96 changes to the lowest. Another learned potential relaxed 144 more starts. DFT relaxed 5 of the proposed structures.", "known_errors": ["Against 9 binding energies of H, O and small molecules on Ru, Rh and Ir, derived from measurements, the mean absolute error was 0.33 eV (29% of the mean size) in rev-vdW-DF2, 0.49 (43%) in r²SCAN+rVV10, 0.33 (29%) in optB88-vdW and 0.29 (25%) in RPBE. In rev-vdW-DF2, all of them were too strong. RPBE's error is mostly that of NH₃ and two alkanes, which it binds too weakly or not at all. In rev-vdW-DF2, 7 differences between them of over 0.2 eV (0.61 on average) were 25% off, and 100% had the right sign. So rev-vdW-DF2 missed our pass mark (0.2 eV and 25%, with differences under 50% off and 85% right in sign). Trends between faces are barely tested. No measured case had a halogen, a precursor or a large ligand, or was on Mo or a compound.", "In all 26 whole reactions that were checked against tabulated enthalpies (of metal halides, carbonyls and RuO₄), all four methods put the way from the gaseous precursor to the film too far uphill, by a mean 1.6 to 1.9 eV a molecule (47% to 57% of the mean size). Their spread doesn't show this error, and how it's shared among the steps is unknown.", "A random 75 early fragments were searched again, about three times as hard and from another seed. In rev-vdW-DF2 that found a state over 0.1 eV lower (3% of a mean formation energy) in 6 of them, by at most 0.8 eV. The larger ones among them had had about 50 to 65 starts on PET-MAD, where later ones have 112."], "first_starts_that_became_something_else_on_PET-MAD": {"Ta(NH3)F2* + F*": 16, "TaF3* + NH3*": 3}, "formation_energy_eV": {"reaction": "Ta(solid) + 3 HF(g) + NH3(g) → Ta(NH3)F3* + 1.5 H2(g)", "rev-vdW-DF2": -6.6, "r²SCAN+rVV10": -7.24, "optB88-vdW": -6.93, "RPBE": -5.2, "range": "2.04 eV, 31% of their mean size (0.64 eV without RPBE)", "signs": "agree"}, "in_rev-vdW-DF2": {"bonded": "Ta to 2 N and 4 Ta; F to 1 Ta (×2)", "bonds_to_the_slab_Å": {"Ta1–N(s)": [2.0, 2.15], "Ta1–Ta(s)": [2.87, 3.09, 3.18, 3.39], "F3–Ta(s)": [2.17], "F4–Ta(s)": [2.08]}, "own_bonds_Å": {"Ta1–F2": 1.93, "Ta1–F3": 2.11, "Ta1–F4": 2.13, "Ta1–N5": 2.31, "N5–H6": 1.03, "N5–H7": 1.03, "N5–H8": 1.02}, "bader_charge_e": 0.19, "bader_charges_e": {"Ta1": 2.24, "F2": -0.69, "F3": -0.74, "F4": -0.73, "N5": -1.06, "H6": 0.39, "H7": 0.38, "H8": 0.39}, "work_function_eV": {"clean": 4.28, "with_it": 4.03}, "d_band_centre_of_the_bonded_atoms_when_clean_eV": 0.95, "largest_move_of_a_slab_atom_Å": 0.18, "wavenumbers_cm-1": "64 98 111 126 150 158 180 185 247 249 324 348 364 389 411 562 631 658 1196 1574 1603 3303 3406 3439", "poses_and_their_eV_above_it_on_the_structures_mesh": [["Ta to 2 N and 4 Ta; F to 1 Ta (×2)", 0.0], ["Ta to 2 N and 4 Ta; F to 1 Ta (×2)", 0.05], ["Ta to 2 N and 3 Ta; F to 2 Ta; F to 1 Ta", 0.18], ["Ta to 1 N and 4 Ta; F to 1 Ta (×2)", 0.19], ["Ta to 1 N and 4 Ta; F to 1 Ta (×3)", 0.24]], "structure_Å": "Ta1 0.00 0.00 1.12; F2 -0.99 0.28 2.76; F3 0.34 2.08 1.29; F4 2.08 0.26 1.52; N5 0.55 -1.78 2.48; H6 0.38 -1.48 3.45; H7 -0.02 -2.61 2.31; H8 1.54 -2.04 2.38; Ta(s) -1.55 0.21 -1.28; Ta(s) 0.43 -2.43 -0.88; Ta(s) 0.41 2.78 -0.76; N(s) 0.53 0.70 -0.84; Ta(s) 2.64 0.10 -0.48; N(s) -1.10 -1.36 0.15"}, "run_times": ["a search for a fragment's poses with the learned potential PET-MAD (104 atoms): 971 s on 16 vCPUs (Intel Xeon).", "relaxations with a learned potential, and not DFT (104 atoms): 24 s on one shared H100.", "rev-vdW-DF2 relaxation of a slab, 6 runs (96 to 104 atoms): 72 to 458 s each on 16 vCPUs (AMD EPYC, Intel Xeon).", "rev-vdW-DF2 single point on a slab, with a search for lower electronic states, 3 runs (96 to 104 atoms): 51 to 1,739 s each on 16 vCPUs (Intel Xeon).", "r²SCAN+rVV10 single point on a slab, with a search for lower electronic states, 2 runs (96 to 104 atoms): 323 to 514 s each on 16 vCPUs (Intel Xeon).", "optB88-vdW single point on a slab, with a search for lower electronic states, 2 runs (96 to 104 atoms): 78 to 423 s each on 16 vCPUs (AMD EPYC, Intel Xeon).", "RPBE single point on a slab, with a search for lower electronic states, 2 runs (96 to 104 atoms): 149 to 153 s each on 16 vCPUs (Intel Xeon).", "rev-vdW-DF2 force constants of an adsorbate by finite differences in the DFT code, 2 runs (104 atoms): 500 to 512 s each on 16 vCPUs (AMD EPYC)."]}